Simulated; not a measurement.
{"formula": "Ti2GeSi3", "space_group": "Pmmn", "property": "thermal expansion", "method": {"name": "the quasi-harmonic approximation to first order (Grüneisen's relation), by finite displacements in r²SCAN", "program": "The DFT code for the forces and stresses, with our own scripts for the phonons and their sums", "known_error": "In our test of r²SCAN on 24 metals, mostly elements, the mean coefficient near 300 K was typically 10% from the measured one, and nine in ten were within 27%, while along an axis r²SCAN and PBEsol differed by up to 7 × 10⁻⁶/K in seven metals, and by 17 in a layered one."}, "notes": ["The phonons are frozen waves at one special wavevector, in a supercell of 48 atoms, with the crystal pulled and pushed by up to 0.8%.", "The modes and the stiffness are kept as at 0 K, so above 300 K a real crystal's coefficient usually rises further than these do.", "The full quasi-harmonic approximation, which lets the crystal soften as it swells and here, as a simplification, takes each frequency as a straight line in the strain, is no surer than the first order.", "In our test, a finer set of wavevectors typically moved the Grüneisen parameter of a group of modes by under 0.1, but by up to 0.4, and its mean frequency by up to 6%.", "The listed modes are at the volume of 0 K, and their Grüneisen parameters are for pressure from all sides. A single mode's is less sure than a group's, above all at a low frequency.", "In a metal the axes are much less sure than their mean.", "Left out are defects, melting and other changes of phase, and any anharmonicity beyond the modes' shift with strain.", "A mean coefficient is over the directions, and at one temperature unless a range is named. The bulk moduli are Reuss's bound. Those at 0 and 300 K are the static lattice's at those temperatures' volumes, so they have only the softening that comes from swelling. The modes are grouped by frequency, and their Grüneisen parameters are weighted by heat capacity. Those, the thermal pressures and any compliances are at the volume of 0 K with zero-point motion, and the mean coefficient is the thermal pressure over three times the modulus there.", "Wavevectors q are in the reciprocal axes of the conventional cell."], "structure": {"origin_choice": 2, "cell": {"a": 3.553, "b": 3.582, "c": 13.816}, "sites": [["Ti", "2a", 0.25, 0.25, 0.1443], ["Ti", "2b", 0.25, 0.75, 0.3567], ["Ge", "2a", 0.25, 0.25, 0.8074], ["Si", "2a", 0.25, 0.25, 0.4999], ["Si", "2b", 0.25, 0.75, 0], ["Si", "2b", 0.25, 0.75, 0.6856]], "relaxed_in": "r²SCAN", "starting_structure": "an ordered model of a disordered alloy, made by putting other elements into a structure from the Materials Project or the Crystallography Open Database and relaxing it with the learned potential PET-OMat"}, "values": {"mean_linear_expansion_at_300_K_1e-6_per_K": 9.6, "expansion_by_axis_at_300_K_1e-6_per_K": {"a": 10.3, "b": 7.6, "c": 11.0}, "thermal_pressure_by_axis_at_300_K_MPa_per_K": {"a": 4.1, "b": 3.9, "c": 3.0}, "compliances_at_0_K_per_TPa": {"S11": 4.41, "S22": 3.89, "S33": 6.51, "S12": -1.14, "S13": -1.12, "S23": -1.01}, "mean_linear_expansion_by_temperature_1e-6_per_K": {"100 K": 4.0, "200 K": 8.2, "300 K": 9.6, "400 K": 10.2, "500 K": 10.6, "700 K": 10.8, "1000 K": 11.0, "1300 K": 11.1}, "mean_linear_expansion_from_300_to_1000_K_1e-6_per_K": 10.7, "fully_quasi_harmonic_expansion_at_300_K_1e-6_per_K": 10.0, "mean_gruneisen_parameter_at_300_K": 1.41, "mean_frequency_by_third_of_the_modes_cm-1": {"lowest": 167, "middle": 274, "highest": 344}, "gruneisen_parameter_by_third_of_the_modes": {"lowest": 1.3, "middle": 1.5, "highest": 1.6}, "part_of_mean_expansion_by_third_of_the_modes_1e-6_per_K": {"lowest": 3.1, "middle": 3.3, "highest": 3.2}, "thermal_pressure_at_300_K_MPa_per_K": 3.5, "zero_point_swelling_percent_of_volume": 0.64, "volume_at_300_K_Å3_per_atom": 14.82, "density_at_300_K_g_per_cm3": 4.72, "static_bulk_modulus_GPa": 124, "bulk_modulus_at_0_K_GPa": 121, "bulk_modulus_at_300_K_GPa": 119, "heat_capacity_at_constant_pressure_at_300_K_J_per_K_mol_atoms": 22.2, "specific_heat_at_300_K_J_per_g_K": 0.527, "electrons_part_of_heat_capacity_J_per_K_mol_atoms": 0.2, "calculated_wavevectors": [{"at": "q = (1/4, 1/4, 0)", "modes_as_cm-1_and_gruneisen_parameter": [[112, 1.4], [113, 1.1], [121, 1.0], [138, 1.1], [158, 1.8], [160, 1.0], [185, 1.45], [190, 1.44], [196, 1.1], [201, 1.37], [215, 1.29], [219, 1.16], [242, 1.39], [250, 1.66], [262, 1.43], [264, 1.47], [269, 1.62], [270, 1.63], [275, 1.6], [278, 1.54], [283, 1.4], [287, 1.28], [302, 1.22], [304, 1.26], [311, 1.65], [313, 1.67], [324, 1.6], [327, 1.5], [329, 1.65], [329, 1.44], [336, 1.58], [341, 1.54], [363, 1.64], [367, 1.65], [396, 1.4], [398, 1.41]]}]}, "ground_state": {"method": "r²SCAN", "program": "dft", "energy_above_hull_meV_per_atom": 38, "magnetic_order": "none"}, "notes_on_the_results": {"notes": ["The wavevectors were chosen by the learned potentials PET-OMAD and PET-MAD, which give 10.9 and 11.0 × 10⁻⁶/K for the mean coefficient, on structures that the potentials relaxed and DFT didn't. In our tests such a set typically missed a denser one's mean coefficient by 1%, and one time in ten by 4%, and an axis by three times as much.", "No mode at these wavevectors has a negative Grüneisen parameter.", "In DFT the crystal has no imaginary mode at the wavevectors that were calculated for these numbers, near the volume that zero-point motion gives it. The electrons are smeared by 0.25 eV, which can hide an instability that comes from states near the Fermi level. The crystal is stable throughout the zone in the learned potentials PET-OMAD, PET-MAD and PET-OMat, on structures that the potentials relaxed and DFT didn't.", "A separate calculation of its harmonic spectrum, by frozen waves, found no imaginary mode at its own wavevectors."]}, "run_times": {"this_property": ["The learned potential PET-OMAD, relaxation, and quasi-harmonic phonons in supercells (12-atom unit cell): 1.9 min on 4 vCPUs (AMD EPYC).", "The learned potential PET-MAD, relaxation, and quasi-harmonic phonons in supercells (12-atom unit cell): 3.0 min on 4 vCPUs (AMD EPYC).", "The learned potential PET-OMat, relaxation, and quasi-harmonic phonons in supercells (12-atom unit cell): 1.8 min on 4 vCPUs (AMD EPYC).", "r²SCAN single point, 28 runs (12 atoms, 324 k-points): 23 to 52 s each on 4 vCPUs (AMD EPYC), summing to 16 min.", "r²SCAN single point, 54 runs (48 atoms, 40 k-points): 37 to 99 s each on 16 vCPUs (AMD EPYC), summing to 52 min.", "Together these used 15 vCPU-hours."]}}